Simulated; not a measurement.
{"series": "Guests making the same hops into vacancies of amorphous Ni₅₀Zr₅₀, in which only the guest changes", "guest": "Au", "host": "amorphous Ni₅₀Zr₅₀", "what": "One Au atom on a site of Ni or Zr, hopping into a vacancy of that site's element beside it. A real glass needn't diffuse by vacancies, which can close up, above all when it's warm.", "method": "Plane-wave PAW DFT in our DFT code, in neutral cells at the host's own lattice, with a Gaussian smearing of 0.1 eV and no vibrational terms. r²SCAN relaxed the atoms to about 0.025 eV/Å, and ran climbing-image elastic bands to 0.06, at the one k-point (¼, ¼, ¼) and without the program's default test that a top has only one unstable direction. Its energies are single points with a search for lower electronic states, on a shifted 2×2×2 mesh, with a smooth cutoff centred on 510 eV, and are extrapolated to no smearing. PBEsol and RPBE have the same structures, scaled to the host's volume in that functional, with no relaxation or search of their own, so a very low barrier can come out negative. They start from r²SCAN's state, or for a foreign guest from V to Ni afresh, with a moment on it.", "search": "The learned potential PET-MAD-S 1.6 tried 96 random vacancies, each with up to three of its nearest like atoms. 54 stayed open at both ends of a hop with a barrier, and each took its easiest such hop. r²SCAN ran 12 of them for the host's own atom, and these are among those that it confirmed. So they aren't a fair sample of all its sites, and probably favour that atom over a guest. A guest starts from that atom's band. The potential also relaxed three bowed paths for it, and r²SCAN ran the lowest that went another way, if that was about as low. Other neighbours' hops, and the vacancy's way back round the guest, weren't tried.", "definitions": "The substitution energy is that of exchanging a host atom for the guest, with both elements as reservoirs. It and the binding count from any lower state to which the host relaxed once its atom was put back (host_settled_by_eV). A vacancy's formation energy is against its own element too. The binding is positive where the guest makes the vacancy cheaper to form. The barrier is the path's top over its start. The activation over the host's own atom is the guest's barrier, less that atom's on the same hop and less the binding. An element's reference is its crystal, relaxed in each functional: face-centred cubic Au; face-centred cubic Ni (μB an atom: 0.7 in r²SCAN, 0.6 in PBEsol, 0.7 in RPBE); hexagonal close-packed Zr. A rate is (kT/h) exp(−barrier/kT), with that prefactor assumed, for a guest that is already at the start. It ignores the hop back, and so is no rate of diffusion. Neighbours lie within 0.45 Å of the sum of the two covalent radii. Charges and volumes are Bader's, and are null where the program warned of unstable basins at or beside the guest, and for Be, whose charges proved erratic. Moments are Hirshfeld's, and in a host that is otherwise no magnet a small one on the cell alone may be an artefact. atoms_near lists those within 3.6 Å of the guest, by their x, y and z from it in Å. band is at the one k-point, and gives each image's distance of the guest from its start in Å, and its energy in eV. Of the other bands, an unfinished one was usually stopped as too high, so its top is no saddle, and one to no well ends under 0.05 eV below its top. band's_warnings are the program's own codes. estimated_change_at_a_relaxed_volume_eV comes from the pressures and the bulk modulus, and isn't included in any value.", "lab_check": "This missed its check. In 14 cases in glasses of metals alone, changes between guests in the main method's mean activation over the host's own atom were set against those in measured activation energies of diffusion (Hahn et al., 1987; Dörner and Mehrer, 1991; Sharma et al., 1994; Faupel et al., 2003). They were off by a mean of 0.28 eV, or 99% of their measured size, and 3 of the 6 over 0.3 eV had the right sign. No barrier, binding, substitution energy or vacancy's energy was checked by itself.", "known_errors": "Sites differ, and one guest's barriers in one host scatter by a median 60% of their mean. A missed path leaves a barrier too high. Twice as many bowed paths from another seed moved 48 barriers by a mean of 0.000 eV (0.0% of their mean size). Going from the one k-point to the mesh moved 1309 barriers of voids and vacancies by a mean of 0.05 eV (5% of their mean size), and a 3×3×3 mesh then moved 16 voids' barriers by a mean of 0.02 eV (1% of their mean size). VASP's r²SCAN, on the same structures, differed from 23 barriers by a mean of 0.005 eV (0.5% of their mean size). The test of a top's order left 13 voids' barriers unchanged, 12 of them in metallic glasses. Three more, in trial cells of nitrides, gave no comparison, as the repeat found a lower start. No larger cell was tried.", "the_host": {"cells": "3 periodic cells with no surface, chosen from four or five for a low energy and no strong Bragg peak, though so small a cell can be partly ordered or demixed. Learned potentials quenched them from the melt (NEP89, under 1 GPa, at about 1, 20 and 30 K/ps). The learned PET-MAD-S 1.6 annealed each briefly and kept whichever of 380 or more local disturbances, swaps of unlike atoms among them, lowered it, and r²SCAN relaxed it to about zero stress. Such a glass can still settle further, and a deposited film can be more porous, less pure or crystalline.", "atoms_in_a_cell": {"Ni": 50, "Zr": 50}, "in_r²SCAN_without_spin": {"density_g_cm3": 7.52, "one_cell's_rough_bulk_modulus_GPa": 140, "states_at_the_Fermi_level_per_eV_and_atom": 0.84, "mean_Bader_charges_e": {"Ni": -1.28, "Zr": 1.28}}}, "over_the_hops": {"on_Ni_sites": {"substitution_energy_eV": {"count": 2, "mean": {"r²SCAN": -0.12, "PBEsol": -0.05, "RPBE": 0.01}, "r²SCAN's_range": [-0.14, -0.1], "r²SCAN's_standard_error": 0.02, "methods'_agreement_beyond_0.05_eV": {"on_each_member's_sign": {"agree": 0, "disagree": 0, "too_close_to_tell": 2}, "on_each_pair's_order": {"agree": 0, "disagree": 0, "too_close_to_tell": 1}}}, "binding_to_the_vacancy_eV": {"count": 1, "mean": {"r²SCAN": -0.11, "PBEsol": -0.19, "RPBE": -0.14}, "methods'_agreement_beyond_0.05_eV": {"on_each_member's_sign": {"agree": 1, "disagree": 0}}}, "barrier_eV": {"count": 1, "mean": {"r²SCAN": 0.4, "PBEsol": 0.35, "RPBE": 0.36}, "methods'_agreement_beyond_0.05_eV": {"on_each_member's_sign": {"agree": 1, "disagree": 0}}}, "activation_over_the_host's_own_atom_eV": {"count": 1, "mean": {"r²SCAN": -0.09, "PBEsol": -0.05, "RPBE": -0.08}, "methods'_agreement_beyond_0.05_eV": {"on_each_member's_sign": {"agree": 0, "disagree": 0, "too_close_to_tell": 1}}}}, "on_Zr_sites": {"substitution_energy_eV": {"count": 2, "mean": {"r²SCAN": -0.44, "PBEsol": -0.45, "RPBE": -0.38}, "r²SCAN's_range": [-0.57, -0.31], "r²SCAN's_standard_error": 0.13, "methods'_agreement_beyond_0.05_eV": {"on_each_member's_sign": {"agree": 2, "disagree": 0}, "on_each_pair's_order": {"agree": 1, "disagree": 0}}}, "binding_to_the_vacancy_eV": {"count": 1, "mean": {"r²SCAN": -0.2, "PBEsol": -0.21, "RPBE": -0.14}, "methods'_agreement_beyond_0.05_eV": {"on_each_member's_sign": {"agree": 1, "disagree": 0}}}, "barrier_eV": {"count": 1, "mean": {"r²SCAN": 0.41, "PBEsol": 0.49, "RPBE": 0.49}, "methods'_agreement_beyond_0.05_eV": {"on_each_member's_sign": {"agree": 1, "disagree": 0}}}, "activation_over_the_host's_own_atom_eV": {"count": 1, "mean": {"r²SCAN": 0.47, "PBEsol": 0.5, "RPBE": 0.47}, "methods'_agreement_beyond_0.05_eV": {"on_each_member's_sign": {"agree": 1, "disagree": 0}}}}}, "hops": [{"hop": 1, "cell": 1, "between_sites_of": "Ni", "no_barrier": "The guest hardly rests at its start, as its path rises by under 0.05 eV, on the band or in the single points.", "no_binding": "The pair falls from its start with hardly any barrier, so that is no resting place.", "substitution_energy_eV": {"r²SCAN": -0.1, "PBEsol": -0.01, "RPBE": 0.04}, "barrier_of_the_host's_own_atom_eV": {"r²SCAN": 0.18, "PBEsol": 0.24, "RPBE": 0.22}, "vacancy's_formation_energy_with_no_guest_eV": {"r²SCAN": 1.71, "PBEsol": 1.78, "RPBE": 1.68}, "in_r²SCAN": {"with_no_vacancy": {"distance_from_the_site_Å": 0.1, "neighbours": {"Ni": {"count": 2, "shortest_Å": 2.56, "mean_Å": 2.62}, "Zr": {"count": 8, "shortest_Å": 2.68, "mean_Å": 2.97}}, "charge_e": -1.75, "volume_Å³": 25.4, "moment_μB": 0.0}, "at_the_start": {"neighbours": {"Ni": {"count": 1, "shortest_Å": 2.7, "mean_Å": 2.7}, "Zr": {"count": 7, "shortest_Å": 2.75, "mean_Å": 2.92}}, "charge_e": -1.85, "volume_Å³": 29.0, "moment_μB": 0.0, "atoms_near": "Ni -1.47 -1.92 1.20; Zr -1.66 -1.59 -1.51; Zr 1.16 2.54 0.33; Zr -1.06 0.22 2.61; Zr 2.70 -0.37 0.80; Zr -0.54 1.44 -2.46; Zr 1.09 -2.69 -0.50; Zr 2.24 -0.21 -2.48; Ni 1.14 1.80 2.81; Zr 0.78 -2.38 2.55"}}}, {"hop": 2, "cell": 1, "between_sites_of": "Zr", "no_barrier": "Beside this guest, a host atom (Zr) moved into the vacancy, so the guest doesn't make this hop.", "no_binding": "The vacancy didn't stay open beside this guest.", "substitution_energy_eV": {"r²SCAN": -0.31, "PBEsol": -0.35, "RPBE": -0.26}, "barrier_of_the_host's_own_atom_eV": {"r²SCAN": 0.15, "PBEsol": 0.15, "RPBE": 0.18}, "vacancy's_formation_energy_with_no_guest_eV": {"r²SCAN": 2.95, "PBEsol": 3.17, "RPBE": 2.8}, "in_r²SCAN": {"with_no_vacancy": {"distance_from_the_site_Å": 0.0, "neighbours": {"Ni": {"count": 5, "shortest_Å": 2.59, "mean_Å": 2.75}, "Zr": {"count": 8, "shortest_Å": 3.01, "mean_Å": 3.16}}, "charge_e": -1.14, "volume_Å³": 23.5, "moment_μB": 0.0}, "at_the_start": {"neighbours": {"Ni": {"count": 4, "shortest_Å": 2.55, "mean_Å": 2.67}, "Zr": {"count": 7, "shortest_Å": 2.88, "mean_Å": 3.08}}, "charge_e": -1.26, "volume_Å³": 23.9, "moment_μB": 0.0, "atoms_near": "Ni 2.37 0.33 0.86; Ni -2.44 -0.01 -0.78; Ni 1.15 2.25 -0.95; Ni 0.80 -1.95 -1.95; Zr -1.70 -2.08 1.04; Zr -1.56 2.45 -0.70; Zr 2.06 -2.23 0.42; Zr -0.71 0.00 -2.99; Zr 0.79 -0.21 2.97; Zr 2.60 0.15 -1.89; Ni -1.57 -2.27 -1.65; Ni -1.48 2.06 1.99; Zr 1.02 2.64 1.60"}}}, {"hop": 3, "cell": 2, "between_sites_of": "Zr", "barrier_eV": {"r²SCAN": 0.41, "PBEsol": 0.49, "RPBE": 0.49}, "end_over_start_eV": {"r²SCAN": -0.07, "PBEsol": 0.03, "RPBE": 0.07}, "substitution_energy_eV": {"r²SCAN": -0.57, "PBEsol": -0.55, "RPBE": -0.5}, "binding_to_the_vacancy_eV": {"r²SCAN": -0.2, "PBEsol": -0.21, "RPBE": -0.14}, "activation_over_the_host's_own_atom_eV": {"r²SCAN": 0.47, "PBEsol": 0.5, "RPBE": 0.47}, "barrier_of_the_host's_own_atom_eV": {"r²SCAN": 0.14, "PBEsol": 0.2, "RPBE": 0.16}, "vacancy's_formation_energy_with_no_guest_eV": {"r²SCAN": 1.67, "PBEsol": 1.68, "RPBE": 1.5}, "log10_of_the_hop's_rate_per_s": {"100 °C": {"r²SCAN": 7.4, "PBEsol": 6.3, "RPBE": 6.3, "spread": 1.1}, "400 °C": {"r²SCAN": 10.1, "PBEsol": 9.5, "RPBE": 9.5, "spread": 0.6}}, "in_r²SCAN": {"with_no_vacancy": {"distance_from_the_site_Å": 0.2, "neighbours": {"Ni": {"count": 6, "shortest_Å": 2.67, "mean_Å": 2.78}, "Zr": {"count": 6, "shortest_Å": 2.8, "mean_Å": 2.95}}, "charge_e": -1.27, "volume_Å³": 22.3, "moment_μB": 0.0}, "at_the_start": {"neighbours": {"Ni": {"count": 6, "shortest_Å": 2.55, "mean_Å": 2.8}, "Zr": {"count": 5, "shortest_Å": 2.76, "mean_Å": 2.91}}, "charge_e": -1.2, "volume_Å³": 23.0, "moment_μB": 0.0, "atoms_near": "Ni 0.99 -1.81 1.49; Ni 0.68 2.01 -1.73; Zr 0.89 2.39 1.04; Ni -1.38 -2.38 -0.64; Ni 2.60 0.64 -0.92; Ni 2.25 0.38 1.71; Zr -2.70 -0.58 0.73; Zr -1.52 -0.08 -2.44; Zr 1.13 -2.21 -1.53; Ni -1.58 1.47 2.08; Zr -2.02 2.39 -0.33; Ni 1.19 -0.09 -3.12"}, "at_the_top": {"neighbours": {"Ni": {"count": 4, "shortest_Å": 2.41, "mean_Å": 2.65}, "Zr": {"count": 5, "shortest_Å": 2.73, "mean_Å": 3.12}}, "charge_e": -1.06, "volume_Å³": 24.2, "moment_μB": 0.0, "atoms_near": "Ni 1.52 -1.86 0.11; Ni -1.54 1.85 0.91; Ni 2.64 0.53 0.34; Zr -2.66 -0.26 -0.56; Zr 1.17 2.48 -0.41; Ni -1.06 -1.99 -1.81; Zr -0.72 0.40 -3.13; Zr 0.08 1.60 2.86; Ni 0.24 -2.36 2.35; Ni -2.44 0.17 2.56; Zr 2.26 -0.80 2.63; Zr -0.30 -3.58 -0.02"}, "moving_most_across_the_top": "the guest", "at_the_end": {"neighbours": {"Ni": {"count": 4, "shortest_Å": 2.51, "mean_Å": 2.55}, "Zr": {"count": 6, "shortest_Å": 2.83, "mean_Å": 3.07}}, "charge_e": -1.16, "volume_Å³": 23.5, "moment_μB": 0.0}, "jump_Å": 2.77, "neighbours_left_behind": 7, "other_atoms_that_moved_over_1_Å": [], "band": [[0.0, 0.0], [0.2, 0.05], [0.4, 0.15], [0.6, 0.24], [1.0, 0.38], [1.4, 0.44], [1.8, 0.32], [2.1, 0.17], [2.4, 0.03], [2.6, -0.02], [2.8, -0.04]], "other_bands'_tops_eV": ["0.45"], "moved_with_spin": false, "rise_in_the_cell's_pressure_from_start_to_top_GPa": 0.27, "estimated_change_at_a_relaxed_volume_eV": {"barrier": 0.03}}}, {"hop": 4, "cell": 3, "between_sites_of": "Ni", "barrier_eV": {"r²SCAN": 0.4, "PBEsol": 0.35, "RPBE": 0.36}, "end_over_start_eV": {"r²SCAN": -0.08, "PBEsol": -0.08, "RPBE": -0.06}, "substitution_energy_eV": {"r²SCAN": -0.14, "PBEsol": -0.08, "RPBE": -0.02}, "binding_to_the_vacancy_eV": {"r²SCAN": -0.11, "PBEsol": -0.19, "RPBE": -0.14}, "activation_over_the_host's_own_atom_eV": {"r²SCAN": -0.09, "PBEsol": -0.05, "RPBE": -0.08}, "barrier_of_the_host's_own_atom_eV": {"r²SCAN": 0.6, "PBEsol": 0.59, "RPBE": 0.57}, "vacancy's_formation_energy_with_no_guest_eV": {"r²SCAN": 1.24, "PBEsol": 1.26, "RPBE": 1.25}, "log10_of_the_hop's_rate_per_s": {"100 °C": {"r²SCAN": 7.5, "PBEsol": 8.1, "RPBE": 8.1, "spread": 0.6}, "400 °C": {"r²SCAN": 10.2, "PBEsol": 10.5, "RPBE": 10.5, "spread": 0.3}}, "host_settled_by_eV": {"r²SCAN": 0.12}, "in_r²SCAN": {"with_no_vacancy": {"distance_from_the_site_Å": 0.2, "neighbours": {"Ni": {"count": 2, "shortest_Å": 2.83, "mean_Å": 2.84}, "Zr": {"count": 8, "shortest_Å": 2.73, "mean_Å": 2.88}}, "charge_e": -1.98, "volume_Å³": 26.1, "moment_μB": 0.0}, "at_the_start": {"neighbours": {"Ni": {"count": 1, "shortest_Å": 2.84, "mean_Å": 2.84}, "Zr": {"count": 8, "shortest_Å": 2.72, "mean_Å": 2.9}}, "charge_e": -2.1, "volume_Å³": 28.5, "moment_μB": 0.0, "atoms_near": "Zr 1.88 1.28 -1.49; Zr -1.97 1.24 1.45; Zr 0.58 -2.45 -1.10; Zr 1.90 0.98 1.80; Zr -1.08 -2.01 1.67; Ni 0.07 2.69 0.90; Zr -2.64 -0.92 -0.92; Zr -1.10 2.32 -1.71; Zr -0.18 -0.26 -3.30"}, "at_the_top": {"neighbours": {"Zr": {"count": 8, "shortest_Å": 2.69, "mean_Å": 2.98}}, "charge_e": -1.94, "volume_Å³": 29.0, "moment_μB": 0.0, "cell's_moment_μB": 0.5, "atoms_near": "Zr 0.77 2.53 0.50; Zr -0.78 -1.19 -2.32; Zr 0.44 -1.06 2.49; Zr -2.64 -1.06 0.49; Zr 2.52 -0.30 -1.50; Ni 2.73 0.37 1.53; Zr -2.64 1.93 -0.01; Zr 0.51 2.04 -2.51; Zr -0.54 -3.28 0.24; Ni 0.92 1.51 2.86"}, "moving_most_across_the_top": "the guest", "at_the_end": {"neighbours": {"Ni": {"count": 1, "shortest_Å": 2.95, "mean_Å": 2.95}, "Zr": {"count": 8, "shortest_Å": 2.77, "mean_Å": 2.96}}, "charge_e": -1.83, "volume_Å³": 27.0, "moment_μB": 0.0}, "jump_Å": 2.95, "neighbours_left_behind": 5, "other_atoms_that_moved_over_1_Å": [], "band": [[0.0, 0.0], [0.2, 0.09], [0.7, 0.14], [1.1, 0.21], [1.6, 0.34], [2.0, 0.45], [2.2, 0.43], [2.4, 0.36], [2.7, 0.16], [3.0, 0.05]], "moved_with_spin": false, "rise_in_the_cell's_pressure_from_start_to_top_GPa": -0.03, "estimated_change_at_a_relaxed_volume_eV": {"barrier": 0.0}}}], "run_times": ["r²SCAN relaxations and elastic bands in our DFT code, for a hop into a vacancy, 7 runs (99 atoms): 35 to 98 s each on one H200.", "searches for lower electronic states, and single points in r²SCAN, PBEsol and RPBE, in our DFT code, 16 runs (99 to 100 atoms): 38 to 151 s each on one H200.", "a search for paths on the learned potential PET-MAD-S 1.6, 4 runs (99 atoms): 119 to 523 s each on 4 vCPUs (Intel Xeon).", "r²SCAN relaxations in our DFT code, of a guest on the host's site, 4 runs (100 atoms): 11 to 16 s each on one H200.", "r²SCAN relaxations and elastic bands in our DFT code, for a hop into a vacancy (99 atoms): 28 s on one H100.", "r²SCAN relaxation of an element's crystal in our DFT code, 3 runs (1 to 2 atoms): 7 to 12 s each on 8 vCPUs (AMD EPYC).", "PBEsol relaxation of an element's crystal in our DFT code, 3 runs (1 to 2 atoms): 7 to 8 s each on 8 vCPUs (AMD EPYC).", "RPBE relaxation of an element's crystal in our DFT code, 3 runs (1 to 2 atoms): 7 to 9 s each on 8 vCPUs (AMD EPYC)."]}